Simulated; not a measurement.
{"series": "infrared bands: on hydroxylated α-Al₂O₃(0001), with 15.3 bridging OH per nm²: RuL₂ binds at O–H and loses L as HL", "what_changes": "the ligand L", "about": "These values are gathered from the members' own records, and the series may have further members that aren't given here. A pair of members is compared in the methods that have both. The methods disagree on it if two put it in opposite orders, each by more than any stated margin, and it's otherwise too close to tell if one is within that margin. Signs are counted likewise. A percentage is null where the mean size is within the margin. Agreement between methods doesn't show that they're right.", "quantities": [{"quantity": "the harmonic wavenumber of the mean O–H stretch of hydrogen-bonded OH on two A and M, after the step, in cm⁻¹", "methods_and_checks": ["Plane-wave PAW DFT on slabs in VASP 6.6.1, with each method's force constants at its own minimum, for the atoms around the named group alone. In the quantity's name, M stands for an added group's central atom, A for one of the face's own atoms other than C, N, O or a chalcogen, and Hal for a halogen. A mean is over r²SCAN+rVV10's modes of that motion, by our code's assignment, whatever their phase or intensity, so neither it nor a highest mode need be where a member's band peaks. The other methods' modes are matched to those. Anharmonicity, which these values lack, lowers a stretch of H by about 4%, or more if it's hydrogen-bonded. Against 27 measured bands of groups on oxides and nitrides, mostly as powders or films, r²SCAN+rVV10's wavenumbers (with anharmonicity for stretches of H, and otherwise harmonic) are a median 1.5% off, or 27 cm⁻¹, with 11 too high. 25 are within 6%, and the worst is 9% off. Of 24 differences of 20 cm⁻¹ or more between like bands, 19 have the right sign, and their median error is 60%. 2 more measured bands couldn't be matched with a calculated one. 1 hadn't finished, and couldn't turn the verdict. That missed our marks, which were a median of 2.5%, nine in ten within 6%, four signs in five, and differences to 50%."], "members": [{"member": "Cp", "note": "Here it's the mean O–H stretch of hydrogen-bonded OH on two Al and Ru.", "r²SCAN+rVV10": 3574.0, "rev-vdW-DF2": 3410.0, "PBEsol": 3376.0}, {"member": "EtCp", "note": "Here it's the mean O–H stretch of hydrogen-bonded OH on two Al and Ru.", "r²SCAN+rVV10": 3568.0, "rev-vdW-DF2": 3407.0, "PBEsol": 3374.0}], "agreement": {"margin": 10.0, "all methods": {"on_each_member's_sign": {"agree": 2, "disagree": 0}, "on_each_pair's_order": {"agree": 0, "disagree": 0, "too_close_to_tell": 1}}, "rev-vdW-DF2 against r²SCAN+rVV10": {"on_each_member's_sign": {"agree": 2, "disagree": 0}, "on_each_pair's_order": {"agree": 0, "disagree": 0, "too_close_to_tell": 1}, "mean_difference": -162.0, "mean_absolute_difference_as_percent_of_the_mean_size": 4.6, "mean_absolute_difference_in_changes_between_members_as_percent_of_their_mean_size": null}, "PBEsol against r²SCAN+rVV10": {"on_each_member's_sign": {"agree": 2, "disagree": 0}, "on_each_pair's_order": {"agree": 0, "disagree": 0, "too_close_to_tell": 1}, "mean_difference": -196.0, "mean_absolute_difference_as_percent_of_the_mean_size": 5.5, "mean_absolute_difference_in_changes_between_members_as_percent_of_their_mean_size": null}}}, {"quantity": "the harmonic wavenumber of the mean C–H stretch of CH on two C and M, after the step, in cm⁻¹", "methods_and_checks": ["Plane-wave PAW DFT on slabs in VASP 6.6.1, with each method's force constants at its own minimum, for the atoms around the named group alone. In the quantity's name, M stands for an added group's central atom, A for one of the face's own atoms other than C, N, O or a chalcogen, and Hal for a halogen. A mean is over r²SCAN+rVV10's modes of that motion, by our code's assignment, whatever their phase or intensity, so neither it nor a highest mode need be where a member's band peaks. The other methods' modes are matched to those. Anharmonicity, which these values lack, lowers a stretch of H by about 4%, or more if it's hydrogen-bonded. Against 27 measured bands of groups on oxides and nitrides, mostly as powders or films, r²SCAN+rVV10's wavenumbers (with anharmonicity for stretches of H, and otherwise harmonic) are a median 1.5% off, or 27 cm⁻¹, with 11 too high. 25 are within 6%, and the worst is 9% off. Of 24 differences of 20 cm⁻¹ or more between like bands, 19 have the right sign, and their median error is 60%. 2 more measured bands couldn't be matched with a calculated one. 1 hadn't finished, and couldn't turn the verdict. That missed our marks, which were a median of 2.5%, nine in ten within 6%, four signs in five, and differences to 50%."], "members": [{"member": "Cp", "note": "Here it's the mean C–H stretch of CH on two C and Ru.", "r²SCAN+rVV10": 3188.0, "rev-vdW-DF2": 3101.0, "PBEsol": 3117.0}, {"member": "EtCp", "note": "Here it's the mean C–H stretch of CH on two C and Ru.", "r²SCAN+rVV10": 3184.0, "rev-vdW-DF2": 3100.0, "PBEsol": 3115.0}], "agreement": {"margin": 10.0, "all methods": {"on_each_member's_sign": {"agree": 2, "disagree": 0}, "on_each_pair's_order": {"agree": 0, "disagree": 0, "too_close_to_tell": 1}}, "rev-vdW-DF2 against r²SCAN+rVV10": {"on_each_member's_sign": {"agree": 2, "disagree": 0}, "on_each_pair's_order": {"agree": 0, "disagree": 0, "too_close_to_tell": 1}, "mean_difference": -85.5, "mean_absolute_difference_as_percent_of_the_mean_size": 2.7, "mean_absolute_difference_in_changes_between_members_as_percent_of_their_mean_size": null}, "PBEsol against r²SCAN+rVV10": {"on_each_member's_sign": {"agree": 2, "disagree": 0}, "on_each_pair's_order": {"agree": 0, "disagree": 0, "too_close_to_tell": 1}, "mean_difference": -70.0, "mean_absolute_difference_as_percent_of_the_mean_size": 2.2, "mean_absolute_difference_in_changes_between_members_as_percent_of_their_mean_size": null}}}, {"quantity": "the harmonic wavenumber of the highest heavy-atom stretch of OH on two A and M, after the step, in cm⁻¹", "methods_and_checks": ["Plane-wave PAW DFT on slabs in VASP 6.6.1, with each method's force constants at its own minimum, for the atoms around the named group alone. In the quantity's name, M stands for an added group's central atom, A for one of the face's own atoms other than C, N, O or a chalcogen, and Hal for a halogen. A mean is over r²SCAN+rVV10's modes of that motion, by our code's assignment, whatever their phase or intensity, so neither it nor a highest mode need be where a member's band peaks. The other methods' modes are matched to those. Anharmonicity, which these values lack, lowers a stretch of H by about 4%, or more if it's hydrogen-bonded. Against 27 measured bands of groups on oxides and nitrides, mostly as powders or films, r²SCAN+rVV10's wavenumbers (with anharmonicity for stretches of H, and otherwise harmonic) are a median 1.5% off, or 27 cm⁻¹, with 11 too high. 25 are within 6%, and the worst is 9% off. Of 24 differences of 20 cm⁻¹ or more between like bands, 19 have the right sign, and their median error is 60%. 2 more measured bands couldn't be matched with a calculated one. 1 hadn't finished, and couldn't turn the verdict. That missed our marks, which were a median of 2.5%, nine in ten within 6%, four signs in five, and differences to 50%."], "members": [{"member": "Cp", "note": "Here it's the highest heavy-atom stretch of OH on two Al and Ru.", "r²SCAN+rVV10": 664.0, "rev-vdW-DF2": 648.0, "PBEsol": 645.0}, {"member": "EtCp", "note": "Here it's the highest heavy-atom stretch of OH on two Al and Ru.", "r²SCAN+rVV10": 663.0, "rev-vdW-DF2": 647.0, "PBEsol": 646.0}], "agreement": {"margin": 10.0, "all methods": {"on_each_member's_sign": {"agree": 2, "disagree": 0}, "on_each_pair's_order": {"agree": 0, "disagree": 0, "too_close_to_tell": 1}}, "rev-vdW-DF2 against r²SCAN+rVV10": {"on_each_member's_sign": {"agree": 2, "disagree": 0}, "on_each_pair's_order": {"agree": 0, "disagree": 0, "too_close_to_tell": 1}, "mean_difference": -16.0, "mean_absolute_difference_as_percent_of_the_mean_size": 2.4, "mean_absolute_difference_in_changes_between_members_as_percent_of_their_mean_size": null}, "PBEsol against r²SCAN+rVV10": {"on_each_member's_sign": {"agree": 2, "disagree": 0}, "on_each_pair's_order": {"agree": 0, "disagree": 0, "too_close_to_tell": 1}, "mean_difference": -18.0, "mean_absolute_difference_as_percent_of_the_mean_size": 2.7, "mean_absolute_difference_in_changes_between_members_as_percent_of_their_mean_size": null}}}]}